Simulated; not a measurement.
{"formula": "PbNb5Se8", "space_group": "C2/m", "property": "plasma frequency and Fermi velocity", "method": {"name": "r²SCAN", "program": "The DFT code and BoltzTraP2 26.3.1", "known_error": "In our tests on 28 metals, its plasma frequencies missed the measured ones by 13% in the median and were mostly too high, most of all in the magnets Fe and FeSn, at 1.7 and 2.6 times the measured."}, "notes": ["BoltzTraP2 interpolated the bands from 1678 irreducible k-points. The sums over the Fermi surface are at 300 K, without spin–orbit coupling. The plasma frequency is Drude's, unscreened. All electrons are taken to have one mean free path λ, which isn't calculated. Correlations that make electrons heavier are left out.", "These are the figures of the magnetic order that is given, and can change much with that order."], "caution": "The crystal's structure or ground state is in some doubt; see the notes after the results.", "structure": {"cell": {"a": 18.684, "b": 3.468, "c": 9.39, "beta": 103.35}, "sites": [["Pb", "2a", 0, 0, 0], ["Nb", "2d", 0, 0.5, 0.5], ["Nb", "4i", 0.1404, 0, 0.5016], ["Nb", "4i", 0.2128, 0, 0.8727], ["Se", "4i", 0.0692, 0, 0.698], ["Se", "4i", 0.2599, 0, 0.34], ["Se", "4i", 0.3492, 0, 0.9921], ["Se", "4i", 0.4147, 0, 0.6898]], "relaxed_in": "r²SCAN", "starting_structure": "a calculated one from the Materials Project"}, "values": {"plasma_frequency_eV": 1.82, "rms_fermi_velocity_1e5_m_per_s": 2.85, "resistivity_times_mean_free_path_1e-16_ohm_m2": 48.2, "lowest_plasma_frequency_eV": 0.86, "highest_plasma_frequency_eV": 2.67, "resistivity_times_mean_free_path_along_best_axis_1e-16_ohm_m2": 23.6, "resistivity_times_mean_free_path_along_worst_axis_1e-16_ohm_m2": 188, "spin_polarisation_of_current_percent": 12}, "ground_state": {"method": "r²SCAN", "program": "dft", "energy_above_hull_meV_per_atom": 87, "magnetic_order": "ferromagnetic", "kind_of_order_is_decided_in_this_method": false}, "notes_on_the_results": {"notes": ["The plasma frequency is 2.67 eV along b, 1.43 at 18° from [101] and 0.86 at 20° from [10−1], with a root mean square of 1.82.", "The resistivity times λ is 23.6 × 10⁻¹⁶ Ω m² along b, 68.6 at 16° from [101] and 188 at 21° from [10−1], with a harmonic mean of 48.2.", "The mean plasma frequency is 1.36 eV for the majority spin and 1.20 eV for the minority spin, which add in squares. In these sums the two spins have 0.18 and 0.14 states per eV and atom, with root-mean-square velocities of 2.85 and 2.85 × 10⁵ m/s. With one relaxation time, the current's spin polarisation is 12%, in favour of the majority spin.", "The remaining notes are on the crystal's structure and ground state.", "The magnetic order is undecided, since the lowest states are too close to rank with confidence. DFT often gives a metal weak moments that the real one lacks, so this one's may not be real."]}, "run_times": {"this_property": ["r²SCAN single point with band energies, 8 runs (14 atoms, 360 k-points, spin-polarised): from 34 s (bands at 88 k-points) to 2.4 min (bands at 560 k-points) on 16 vCPUs, summing to 11 min.", "r²SCAN single point with band energies (14 atoms, 360 k-points, bands at 211 k-points, spin-polarised): 5 s on one H100 GPU.", "BoltzTraP2, band interpolation and Boltzmann transport, 4 runs (14 atoms, 12 bands): from 3 s (88 irreducible k-points) to 19 s (1,678 irreducible k-points) on 4 vCPUs (AMD EPYC), summing to 31 s.", "Together these used 3.0 vCPU-hours and 5 s of an H100."]}}